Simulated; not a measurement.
{"material": "amorphous Hf₀.₈Sr₀.₂O₁.₈ on 4H-SiC", "family": "amorphous insulators on GaN and silicon carbide", "design": {"channel": "4H-SiC", "host": "Hf", "guest": "Sr", "share": 0.2, "nitrogen": 0}, "what": "one cell of amorphous Hf₀.₈Sr₀.₂O₁.₈", "formula": "Hf28Sr7O63", "method": "Quenched from the melt with the learned potential PET-MAD, which also gave the vibrations, and relaxed with its cell in r²SCAN (our DFT code). The gap with vibrations is from one snapshot, so its difference from the gap at rest is noisy. A gap is at Γ. It passes over one filled level for every 20 anions, and up to as many empty ones that are spread over fewer than ten atoms. The optical permittivity is from r²SCAN in VASP.", "check_against_measurements": {"summary": "Barriers for holes were compared with 18 photoemission values from three groups, mostly of simple oxides on GaN. A change of insulator within one group's values was 0.63 eV off, against 1.03 eV for predicting no change, but among the metal oxides alone it was hardly better than predicting no change. Barriers for electrons failed the same check (1.6 eV off, no better than no change), and oxynitrides, the interface's own dipole and the other properties are unchecked.", "properties": {"barrier for holes": {"bar": "missed, with an error in a change of 0.63 eV, where 0.5 was allowed and predicting no change gives 1.03", "least_change_taken_as_resolved": "0.65 eV"}}, "failed": {"barrier for electrons": "an error in a change of 1.63 eV, against a bar of 0.50 and 1.60 for predicting no change"}}, "known_limit": "Against 12 measured cases on GaN and SiC, ten of this method's conduction edges were within about 0.8 eV, as often high as low. MgO's was about 3 eV too low, and that of an oxide of Al and Ti 1.5 eV too high. So a change in the barrier for electrons between insulators was no better than predicting none.", "caveats": ["By our own rule, a cell is partly crystallised if its cations' strongest Bragg peak is over half a perfect crystal's. Glassy ones have 0.15 to 0.4 of it, and some lie between.", "The hybrid's gaps of these glasses can miss those of real films by about 2 eV either way. Silica's is 9.9 eV against a measured 8.9 (Afanas'ev and Stesmans, 2000), and MgO's barriers on GaN are 2.3 eV for holes and 0.1 for electrons, against a measured 1.2 and 2.8 (Supardan and colleagues, 2019)."], "quench_ps": 14.1, "partly_crystallised": false, "density_g_cm3": 8.246, "optical_permittivity_zz": 3.961, "gap_ev": {"r2scan": 4.691, "hse06": 5.749, "dielectric_dependent_pbe0": 6.524, "dielectric_dependent_pbe0_with_vibrations": 6.287}, "cations": {"Hf": {"anions_around": 6.25, "median_bond_angstrom": 2.094}, "Sr": {"anions_around": 7.714, "median_bond_angstrom": 2.638}}, "largest_force_left_ev_angstrom": 0.039, "structure_from_learned_potential": {"lattice_angstrom": [[11.014, 0.0, 0.0], [0.0, 11.014, 0.0], [0.0, 0.0, 11.014]], "sites_fractional": [["Hf", 0.5915, 0.5782, 0.5707], ["Hf", 0.3966, 0.3779, 0.4566], ["Hf", 0.1156, 0.569, 0.3459], ["Sr", 0.245, 0.7862, 0.1017], ["Hf", 0.9806, 0.004, 0.1294], ["O", 0.5278, 0.3924, 0.5875], ["O", 0.0734, 0.5782, 0.5236], ["Hf", 0.7283, 0.4267, 0.0308], ["O", 0.4373, 0.1954, 0.5072], ["O", 0.5449, 0.7452, 0.5085], ["O", 0.1487, 0.395, 0.7318], ["O", 0.5412, 0.9746, 0.5495], ["O", 0.2017, 0.7273, 0.3144], ["Hf", 0.4886, 0.2021, 0.6848], ["O", 0.46, 0.0506, 0.7883], ["O", 0.9586, 0.7891, 0.1185], ["O", 0.6271, 0.9916, 0.9926], ["O", 0.9533, 0.2657, 0.698], ["Sr", 0.7622, 0.1267, 0.8838], ["O", 0.0943, 0.3072, 0.9514], ["Sr", 0.3535, 0.4408, 0.1426], ["O", 0.0041, 0.52, 0.9683], ["Hf", 0.9833, 0.4029, 0.8232], ["O", 0.7449, 0.3002, 0.3575], ["Hf", 0.4765, 0.52, 0.8422], ["O", 0.6234, 0.0695, 0.3351], ["Hf", 0.696, 0.6955, 0.8208], ["Hf", 0.4248, 0.8303, 0.6266], ["O", 0.7666, 0.5224, 0.4939], ["O", 0.8136, 0.3525, 0.8879], ["O", 0.6579, 0.1851, 0.7018], ["O", 0.4477, 0.3437, 0.8036], ["O", 0.9866, 0.923, 0.3092], ["O", 0.3091, 0.9745, 0.5989], ["O", 0.3405, 0.832, 0.7942], ["Hf", 0.8543, 0.8042, 0.28], ["Hf", 0.9141, 0.6454, 0.5703], ["O", 0.7401, 0.7089, 0.6376], ["O", 0.4649, 0.0841, 0.1942], ["O", 0.685, 0.5245, 0.2097], ["Hf", 0.1152, 0.2179, 0.6355], ["O", 0.0177, 0.3972, 0.3236], ["O", 0.8423, 0.7931, 0.8576], ["O", 0.0464, 0.1321, 0.4867], ["Hf", 0.5759, 0.6607, 0.1105], ["Hf", 0.9463, 0.692, 0.9709], ["Hf", 0.6966, 0.8886, 0.5938], ["Hf", 0.2753, 0.0093, 0.7825], ["O", 0.7961, 0.979, 0.1867], ["O", 0.2147, 0.3028, 0.4952], ["Hf", 0.6084, 0.2361, 0.2544], ["O", 0.4601, 0.3238, 0.2963], ["O", 0.5916, 0.8433, 0.7544], ["O", 0.2968, 0.7353, 0.539], ["O", 0.9462, 0.01, 0.9466], ["O", 0.446, 0.6242, 0.6937], ["Hf", 0.267, 0.3307, 0.8684], ["Hf", 0.3821, 0.689, 0.3785], ["O", 0.3045, 0.5087, 0.907], ["O", 0.6787, 0.7789, 0.2095], ["O", 0.493, 0.5416, 0.4227], ["O", 0.9175, 0.6379, 0.3442], ["O", 0.8724, 0.4101, 0.1432], ["O", 0.2659, 0.0993, 0.3301], ["Hf", 0.4381, 0.0409, 0.3992], ["Sr", 0.8486, 0.0862, 0.3942], ["Hf", 0.8184, 0.4653, 0.3181], ["O", 0.2749, 0.1939, 0.7377], ["O", 0.3273, 0.9898, 0.9688], ["O", 0.2813, 0.5048, 0.3748], ["O", 0.6513, 0.5263, 0.7611], ["O", 0.1599, 0.9908, 0.1264], ["O", 0.4094, 0.8725, 0.3465], ["O", 0.9886, 0.1621, 0.2241], ["O", 0.7899, 0.8637, 0.4415], ["O", 0.5381, 0.7001, 0.9239], ["O", 0.5493, 0.4884, 0.0155], ["Hf", 0.2955, 0.1132, 0.1242], ["Hf", 0.4892, 0.9011, 0.9129], ["Hf", 0.9701, 0.913, 0.7821], ["Sr", 0.146, 0.9, 0.4608], ["O", 0.4836, 0.8385, 0.0908], ["O", 0.0988, 0.0386, 0.7283], ["O", 0.8217, 0.9772, 0.6905], ["O", 0.0783, 0.7769, 0.8783], ["O", 0.1964, 0.279, 0.1838], ["O", 0.4221, 0.6411, 0.1973], ["Hf", 0.6123, 0.9527, 0.1691], ["Hf", 0.1256, 0.2246, 0.347], ["O", 0.6654, 0.2623, 0.0895], ["Hf", 0.0512, 0.3878, 0.1157], ["O", 0.143, 0.5334, 0.1597], ["Sr", 0.7589, 0.3558, 0.644], ["Sr", 0.1911, 0.638, 0.7156], ["O", 0.3389, 0.2442, 0.008], ["O", 0.9997, 0.7948, 0.631], ["O", 0.7616, 0.6163, 0.9855], ["O", 0.9229, 0.5471, 0.7231]]}, "structure_after_r2scan": {"lattice_angstrom": [[11.186, 0.054, -0.025], [0.054, 10.902, -0.032], [-0.025, -0.032, 10.93]], "sites_fractional": [["Hf", 0.593, 0.5778, 0.5691], ["Hf", 0.3977, 0.3792, 0.4569], ["Hf", 0.1154, 0.568, 0.3465], ["Sr", 0.2359, 0.7812, 0.0943], ["Hf", 0.982, 0.0074, 0.1289], ["O", 0.5312, 0.3911, 0.584], ["O", 0.0718, 0.5783, 0.525], ["Hf", 0.7314, 0.4264, 0.0299], ["O", 0.4307, 0.1958, 0.5076], ["O", 0.5483, 0.7487, 0.5105], ["O", 0.1472, 0.3976, 0.733], ["O", 0.5372, 0.9807, 0.5521], ["O", 0.2, 0.7272, 0.3119], ["Hf", 0.4858, 0.1954, 0.6856], ["O", 0.4539, 0.0486, 0.793], ["O", 0.9611, 0.7869, 0.1186], ["O", 0.6261, 0.9895, 0.9903], ["O", 0.9547, 0.2696, 0.6895], ["Sr", 0.7589, 0.1243, 0.8885], ["O", 0.0962, 0.306, 0.9498], ["Sr", 0.3517, 0.4399, 0.1422], ["O", 0.0023, 0.5187, 0.97], ["Hf", 0.9834, 0.4035, 0.822], ["O", 0.7483, 0.2999, 0.3596], ["Hf", 0.478, 0.5197, 0.8419], ["O", 0.6257, 0.072, 0.3347], ["Hf", 0.6974, 0.6962, 0.8207], ["Hf", 0.4248, 0.8292, 0.6275], ["O", 0.7677, 0.5215, 0.4953], ["O", 0.8163, 0.3506, 0.8862], ["O", 0.6526, 0.1821, 0.7059], ["O", 0.444, 0.3431, 0.7998], ["O", 0.9849, 0.9266, 0.3102], ["O", 0.3051, 0.9722, 0.6051], ["O", 0.3423, 0.8284, 0.7974], ["Hf", 0.8557, 0.8066, 0.2791], ["Hf", 0.9132, 0.6463, 0.5694], ["O", 0.7412, 0.7109, 0.6375], ["O", 0.4655, 0.083, 0.1946], ["O", 0.6868, 0.5223, 0.2115], ["Hf", 0.1157, 0.2177, 0.6346], ["O", 0.0183, 0.3974, 0.3255], ["O", 0.8414, 0.7958, 0.8568], ["O", 0.0506, 0.1293, 0.4839], ["Hf", 0.5767, 0.6598, 0.113], ["Hf", 0.9451, 0.6923, 0.9683], ["Hf", 0.6918, 0.8906, 0.5919], ["Hf", 0.2715, 0.007, 0.7856], ["O", 0.7992, 0.9809, 0.1842], ["O", 0.2137, 0.3037, 0.495], ["Hf", 0.6127, 0.24, 0.2558], ["O", 0.4632, 0.3248, 0.2964], ["O", 0.5907, 0.844, 0.7547], ["O", 0.298, 0.7321, 0.5401], ["O", 0.945, 0.0126, 0.9456], ["O", 0.4498, 0.6241, 0.6919], ["Hf", 0.2672, 0.3328, 0.8673], ["Hf", 0.3773, 0.6887, 0.3764], ["O", 0.3086, 0.5119, 0.9082], ["O", 0.6835, 0.7791, 0.2074], ["O", 0.4904, 0.544, 0.4228], ["O", 0.9175, 0.6385, 0.3466], ["O", 0.8732, 0.409, 0.1429], ["O", 0.2684, 0.0992, 0.3285], ["Hf", 0.4402, 0.044, 0.3951], ["Sr", 0.8521, 0.0891, 0.3971], ["Hf", 0.8218, 0.4651, 0.3187], ["O", 0.2723, 0.1924, 0.7389], ["O", 0.3258, 0.9852, 0.9739], ["O", 0.2804, 0.5047, 0.375], ["O", 0.6512, 0.525, 0.7607], ["O", 0.1583, 0.9902, 0.1278], ["O", 0.4036, 0.8734, 0.3544], ["O", 0.9902, 0.17, 0.2173], ["O", 0.7874, 0.8665, 0.4403], ["O", 0.5411, 0.6993, 0.925], ["O", 0.5527, 0.4858, 0.0155], ["Hf", 0.2965, 0.1101, 0.1249], ["Hf", 0.487, 0.8982, 0.9153], ["Hf", 0.9665, 0.9152, 0.7783], ["Sr", 0.1492, 0.9017, 0.4575], ["O", 0.4879, 0.8393, 0.0953], ["O", 0.0974, 0.0389, 0.7299], ["O", 0.8193, 0.9796, 0.6877], ["O", 0.0763, 0.7777, 0.8775], ["O", 0.1982, 0.278, 0.184], ["O", 0.4227, 0.6405, 0.1958], ["Hf", 0.6172, 0.9538, 0.1671], ["Hf", 0.129, 0.225, 0.3474], ["O", 0.6699, 0.2599, 0.0896], ["Hf", 0.05, 0.3821, 0.116], ["O", 0.142, 0.5291, 0.1602], ["Sr", 0.7558, 0.3499, 0.6445], ["Sr", 0.1894, 0.6396, 0.7151], ["O", 0.3368, 0.2427, 0.0071], ["O", 0.9984, 0.7971, 0.6281], ["O", 0.7633, 0.6156, 0.9852], ["O", 0.9227, 0.5523, 0.7271]]}, "run_times": ["r²SCAN and HSE06 on the channel's crystal in our DFT code (8 atoms): 8 s on 16 vCPUs (Intel Xeon).", "melt, quench and vibrations of the glass with PET-MAD, 6 runs (98 atoms): 1,876 to 2,606 s each on 4 vCPUs (AMD EPYC).", "r²SCAN relaxation of the glass in our DFT code, 6 runs (98 atoms): 123 to 429 s each on 16 vCPUs (AMD EPYC, Intel Xeon).", "levels of the glass in our DFT code, once with HSE06 and twice with dielectric-dependent PBE0, 6 runs (98 atoms): 647 to 1,351 s each on 16 vCPUs (AMD EPYC, Intel Xeon).", "melt and quench of the insulator on the channel with PET-MAD, 10 runs (278 atoms): 771 to 1,670 s each on 16 vCPUs (AMD EPYC, Intel Xeon).", "r²SCAN relaxation of the stack in our DFT code, 10 runs (374 atoms): 268 to 513 s each on 16 vCPUs (AMD EPYC, Intel Xeon)."]}